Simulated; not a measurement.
{"material": "A free film of monoclinic (P2₁/c) Hf0.5Zr0.5O2 with (001) faces, 6 layers of cations thick, in a 2×1 cell, at its crystal's own lattice, bare, doped with 1 × (1 Ti for Hf) in the cell", "series": ["A free film of Hf0.5Zr0.5O2, 6 layers of cations thick, with 4 in each, at its crystal's own lattice, doped with 1 × (1 Ti for Hf) in the cell. What changes is the phase and its face.", "A free film of a compound in the phase monoclinic (P2₁/c) with (001) faces, 6 layers of cations thick, in a 2×1 cell, at its crystal's own lattice, bare, doped with 1 × (1 Ti for the host's cation) in the cell. What changes is the compound.", "A free film of monoclinic (P2₁/c) Hf0.5Zr0.5O2 with (001) faces, 6 layers of cations thick, in a 2×1 cell, at its crystal's own lattice, bare, doped with 1 × (a dopant's neutral group) in the cell. What changes is the dopant."], "method": "Plane-wave PAW DFT in VASP 6.6.1, with static nuclei and a 600 eV cutoff, on a neutral periodic film of Zr12Hf11TiO48 with 14 Å of vacuum and a dipole correction. It was cut from the crystal's r²SCAN+rVV10 structure (indexed on a cell of 5.109, 5.208 and 5.269 Å at 90.0°, 99.2° and 90.0°), with a face of 10.217 × 5.208 Å at 90.0°. Hf and Zr fill alternate planes, which cross the film. Energies are on a 1×2 k-mesh that is shifted off Γ. Levels are on a 1×2 one with Γ, which can miss a band's edge, and so are HSE06's energies, as differences from r²SCAN+rVV10's. One-shot HSE06 is HSE06's energy and levels on r²SCAN+rVV10's orbitals, without self-consistency. There is no vibrational energy, substrate or electrode. The cell has 24 cation sites, 4 in each layer, so the dopants aren't dilute. At each depth the learned potential PET-MAD, with an electrostatic term of ours, searched their sites and surroundings, from the undoped film's r²SCAN+rVV10 structure. The dopants stay in the named layers of cations, or for an anion beside them, and anything that only balances their charge may lie about a layer further. The middle is only 2 layers under a face's, so it isn't the bulk. It is both central layers, which dopants may share, so the sign of the vacuum's step there can depend on which the search took. A dopant may also take a Zr's place, and that Zr then takes a nearby Hf's in its layer. r²SCAN+rVV10 relaxed the lowest few, with every atom free and steps from PET-MAD, and the other functionals' values are single points on the lowest that keeps the phase, or failing that the lowest. For the solution energy the undoped film takes up 1 cation of rutile TiO2 and gives off 1 cation of monoclinic HfO2. By our own mark, a doped film keeps its phase if the bonds of the half of its cations that lie furthest from the dopants are, as vectors, within 0.16 Å of the undoped film's on average.", "known_errors": ["r²SCAN+rVV10's segregation energies, against 4 estimated from annealed surfaces (Y in ZrO2 and Al2O3, Ca in MgO and Mg in Al2O3): 143% off on average (our mark is 50%), and 3 are too large in size; 4 of 4 have the right sign. This missed our marks. Their trends across dopants, and the solution energies, are unchecked.", "The crystals' ionisation energies in HSE06, one-shot or self-consistent, against 9 from photoemission on oxides and GaN: 7% off on average (our mark is 10%), and 3 are too large in size; the changes between them are 71% off (mark 50%), and 24 of 27 go the right way. This missed our marks.", "A search with twice the effort, from another seed, found a lower form, by over 0.05 eV a cell, in 3 of 35 of the dopants' depths that keep their phase. The largest gain was 1.05 eV a cell, or 70% of their mean solution energy.", "In PBEsol, Quantum ESPRESSO's energies for each area differ from VASP's by 1.1% on average, in 82 of our bare films.", "On average over the 306 of our bare Hf0.5Zr0.5O2 films that had both, one-shot HSE06 differs from self-consistent HSE06 by 0.2% in the energy for each area, +0.05 eV (+0.6%) in the ionisation energy and +0.13 eV (+2.4%) in the gap.", "A dopant's own empty level may be further off. One-shot gaps are wider than self-consistent ones by 10% in TiO2, 32% in CeO2, and within 5% of them in our other compounds that had both.", "A doped film often has several nearly tied forms, and which is lowest can change the vacuum's step by 1 eV, or as much as its whole size."], "thickness_at_the_crystal's_density_nm": 1.56, "segregation_energy_eV_per_Ti": {"about": "The film's energy with the dopants there, over that with them in its middle.", "in the top layer": {"r²SCAN+rVV10": -0.943, "r²SCAN": -0.919, "PBEsol": -1.04, "LDA": -1.118, "one-shot HSE06": -1.041, "methods_agree_on_the_sign": "yes"}, "in the second layer": {"r²SCAN+rVV10": -0.237, "r²SCAN": -0.247, "PBEsol": -0.328, "LDA": -0.336, "one-shot HSE06": -0.388, "methods_agree_on_the_sign": "yes"}}, "about_the_edges": "Against the vacuum beside each face. The film's own edges are its last filled and first empty levels, wherever in the film they lie.", "the_undoped_film's_own_edges_eV": {"r²SCAN+rVV10": {"top": {"ionisation_energy": 7.33, "electron_affinity": 3.25}, "bottom": {"ionisation_energy": 7.81, "electron_affinity": 3.73}, "gap": 4.08}, "one-shot HSE06": {"top": {"ionisation_energy": 8.1, "electron_affinity": 2.8}, "bottom": {"ionisation_energy": 8.58, "electron_affinity": 3.28}, "gap": 5.3}}, "about_the_sites": "Coordinations are Hoppe's effective ones, with their weighted bond lengths, and charges are Bader's.", "with_the_dopants": {"in the top layer": {"search": "PET-MAD relaxed 185 starts, of which 0 left the phase, and r²SCAN+rVV10 relaxed 5. Of PET-MAD's starts, 11 came from the forms that like dopants or hosts take. The others ended +0.10, +0.14, +0.42 and +0.49 eV from this one.", "r²SCAN+rVV10_change_in_the_bonds_far_from_them_A": 0.02, "that_change_in_each_layer_from_the_top_A": [0.59, 0.24, 0.08, 0.04, 0.02, 0.02], "solution_energy_eV_per_Ti": {"r²SCAN+rVV10": -0.702, "r²SCAN": -0.687, "PBEsol": -0.808, "LDA": -0.817, "one-shot HSE06": -0.755, "methods_agree_on_the_sign": "yes"}, "change_from_the_undoped_film_in_the_top's_vacuum_over_the_bottom's_eV": {"PBEsol": 0.42, "LDA": 0.43}, "the_film's_own_edges_eV": {"r²SCAN+rVV10": {"top": {"ionisation_energy": 8.12, "electron_affinity": 3.93}, "bottom": {"ionisation_energy": 8.12, "electron_affinity": 3.92}, "gap": 4.2}, "one-shot HSE06": {"top": {"ionisation_energy": 8.87, "electron_affinity": 3.24}, "bottom": {"ionisation_energy": 8.87, "electron_affinity": 3.24}, "gap": 5.63}}, "r²SCAN+rVV10_sites": [{"what": "Ti", "depth_under_the_top_layer_A": -0.03, "coordination": 4.1, "bond_A": 1.87, "bader_charge_e": 2.25}]}, "in the second layer": {"search": "PET-MAD relaxed 188 starts, of which 0 left the phase, and r²SCAN+rVV10 relaxed 4. Of PET-MAD's starts, 14 came from the forms that like dopants or hosts take. The others ended +0.10, +0.15 and +0.19 eV from this one.", "r²SCAN+rVV10_change_in_the_bonds_far_from_them_A": 0.05, "that_change_in_each_layer_from_the_top_A": [0.57, 0.32, 0.1, 0.04, 0.02, 0.02], "solution_energy_eV_per_Ti": {"r²SCAN+rVV10": 0.004, "r²SCAN": -0.014, "PBEsol": -0.095, "LDA": -0.035, "one-shot HSE06": -0.102, "methods_agree_on_the_sign": "too close to tell"}, "change_from_the_undoped_film_in_the_top's_vacuum_over_the_bottom's_eV": {"PBEsol": 0.6, "LDA": 0.61}, "the_film's_own_edges_eV": {"r²SCAN+rVV10": {"top": {"ionisation_energy": 8.16, "electron_affinity": 4.78}, "bottom": {"ionisation_energy": 7.96, "electron_affinity": 4.58}, "gap": 3.38}, "one-shot HSE06": {"top": {"ionisation_energy": 8.93, "electron_affinity": 3.84}, "bottom": {"ionisation_energy": 8.73, "electron_affinity": 3.64}, "gap": 5.09}}, "r²SCAN+rVV10_sites": [{"what": "Ti", "depth_under_the_top_layer_A": 2.97, "coordination": 5.3, "bond_A": 1.945, "bader_charge_e": 2.33}]}, "in the middle": {"search": "PET-MAD relaxed 187 starts, of which 0 left the phase, and r²SCAN+rVV10 relaxed 3. Of PET-MAD's starts, 13 came from the forms that like dopants or hosts take. The others ended +0.03 and +0.08 eV from this one.", "r²SCAN+rVV10_change_in_the_bonds_far_from_them_A": 0.03, "that_change_in_each_layer_from_the_top_A": [0.01, 0.01, 0.04, 0.14, 0.12, 0.08], "solution_energy_eV_per_Ti": {"r²SCAN+rVV10": 0.241, "r²SCAN": 0.233, "PBEsol": 0.232, "LDA": 0.302, "one-shot HSE06": 0.286, "methods_agree_on_the_sign": "yes"}, "change_from_the_undoped_film_in_the_top's_vacuum_over_the_bottom's_eV": {"r²SCAN+rVV10": -0.07, "r²SCAN": -0.07, "PBEsol": -0.05, "LDA": -0.05}, "the_film's_own_edges_eV": {"r²SCAN+rVV10": {"top": {"ionisation_energy": 7.33, "electron_affinity": 4.1}, "bottom": {"ionisation_energy": 7.88, "electron_affinity": 4.64}, "gap": 3.23}, "one-shot HSE06": {"top": {"ionisation_energy": 8.1, "electron_affinity": 3.17}, "bottom": {"ionisation_energy": 8.65, "electron_affinity": 3.72}, "gap": 4.93}}, "r²SCAN+rVV10_sites": [{"what": "Ti", "depth_under_the_top_layer_A": 7.62, "coordination": 5.2, "bond_A": 1.953, "bader_charge_e": 2.34}]}}, "r²SCAN+rVV10_structure_with_the_dopants_in_the_top_layer": {"cell_A": [[10.217, 0.0, 0.0], [0.0, 5.208, 0.0], [0.0, 0.0, 29.2]], "fractional_positions": {"O": "0.1917 0.1532 0.7604; 0.6989 0.7323 0.7600; 0.4846 0.2285 0.7571; 0.9094 0.1321 0.7558; 0.9349 0.6528 0.7093; 0.4372 0.7159 0.7071; 0.7187 0.2152 0.6900; 0.2123 0.3113 0.6794; 0.2188 0.8225 0.6742; 0.7055 0.7353 0.6707; 0.4751 0.2647 0.6654; 0.9769 0.2175 0.6650; 0.9769 0.7806 0.6143; 0.4742 0.7986 0.6136; 0.7725 0.2490 0.5980; 0.2760 0.2642 0.5937; 0.2347 0.7561 0.5853; 0.7378 0.7452 0.5842; 0.5415 0.2109 0.5714; 0.0353 0.2177 0.5704; 0.0126 0.7036 0.5236; 0.5128 0.7019 0.5235; 0.8156 0.2479 0.5072; 0.3175 0.2480 0.5052; 0.2763 0.7558 0.4967; 0.7777 0.7570 0.4944; 0.5830 0.2950 0.4794; 0.0838 0.2980 0.4794; 0.0543 0.7983 0.4320; 0.5614 0.7916 0.4317; 0.8577 0.2556 0.4178; 0.3590 0.2507 0.4165; 0.3180 0.7432 0.4083; 0.8197 0.7535 0.4035; 0.1215 0.2096 0.3897; 0.6209 0.2294 0.3883; 0.1234 0.7387 0.3377; 0.6208 0.7898 0.3337; 0.8881 0.2624 0.3313; 0.3746 0.1825 0.3280; 0.3796 0.6912 0.3234; 0.8755 0.7674 0.3127; 0.1583 0.2842 0.2967; 0.6530 0.3397 0.2945; 0.1059 0.7831 0.2466; 0.3921 0.8495 0.2420; 0.6727 0.8355 0.2403; 0.9005 0.2827 0.2396", "Hf": "0.0479 0.3338 0.7264; 0.6224 0.0414 0.6319; 0.1282 0.0479 0.6278; 0.6663 0.4594 0.5400; 0.1674 0.4616 0.5391; 0.2084 0.0404 0.4495; 0.7099 0.0489 0.4491; 0.2551 0.4443 0.3593; 0.7403 0.4843 0.3581; 0.2490 0.9332 0.2847; 0.7841 0.0700 0.2756", "Ti": "0.8059 0.9105 0.7249", "Zr": "0.5869 0.4764 0.7232; 0.3406 0.0683 0.7205; 0.3406 0.5614 0.6439; 0.8552 0.5228 0.6422; 0.3891 0.9654 0.5529; 0.8866 0.9562 0.5527; 0.4295 0.5433 0.4629; 0.9294 0.5415 0.4621; 0.4700 0.9581 0.3734; 0.9742 0.9624 0.3713; 0.0091 0.5160 0.2780; 0.5356 0.6552 0.2727"}}, "run_times": ["a crystal's r²SCAN+rVV10 relaxation in VASP, with steps from PET-MAD, 7 runs (12 to 24 atoms): 246 to 776 s each on 16 vCPUs (AMD EPYC, Intel Xeon).", "a search of the faces with the learned potential PET-MAD, 4 runs (36 to 72 atoms): 219 to 600 s each on 16 vCPUs (AMD EPYC, Intel Xeon).", "a film's r²SCAN+rVV10 relaxation in VASP, with steps from PET-MAD, 16 runs (36 to 72 atoms): 715 to 2,957 s each on 16 vCPUs (AMD EPYC, Intel Xeon).", "a search of the dopants' sites with the learned potential PET-MAD, 6 runs (72 atoms): 87 to 181 s each on 32 vCPUs (AMD EPYC, Intel Xeon).", "a search of the dopants' sites with the learned potential PET-MAD, 9 runs (72 atoms): 44 to 95 s each on 8 vCPUs (AMD EPYC, Intel Xeon).", "a film's single points in VASP, in r²SCAN+rVV10, r²SCAN, PBEsol and the LDA, with Bader's charges by critic2, 4 runs (72 atoms): 1,333 to 2,049 s each on 16 vCPUs (AMD EPYC, Intel Xeon).", "a film's one-shot HSE06 single point in VASP, after one in r²SCAN+rVV10, 4 runs (72 atoms): 1,036 to 1,168 s each on 16 vCPUs (AMD EPYC, Intel Xeon).", "a crystal's single points in VASP, in r²SCAN+rVV10, r²SCAN, PBEsol and the LDA, with Bader's charges by critic2, 2 runs (6 to 24 atoms): 170 to 379 s each on 8 vCPUs (AMD EPYC).", "a crystal's one-shot HSE06 single point in VASP, after one in r²SCAN+rVV10 (24 atoms): 148 s on 16 vCPUs (AMD EPYC).", "a crystal's r²SCAN+rVV10 relaxation in VASP, with steps from PET-MAD (6 atoms): 218 s on 8 vCPUs (AMD EPYC).", "a crystal's one-shot HSE06 single point in VASP, after one in r²SCAN+rVV10, 2 runs (6 to 12 atoms): 135 to 206 s each on 8 vCPUs (AMD EPYC).", "a crystal's single points in VASP, in r²SCAN+rVV10, r²SCAN, PBEsol and the LDA, with Bader's charges by critic2 (12 atoms): 176 s on 16 vCPUs (AMD EPYC)."]}